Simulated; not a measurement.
{"formula": "Ni2Nb9S6", "space_group": "P-62m", "property": "electric field gradients and quadrupole couplings", "method": {"name": "r²SCAN", "program": "dft", "known_error": "In our tests on 74 crystals, 83 quadrupole couplings of various elements lay typically 10% from the measured ones, and within 25% four times in five, though small ones can be far off."}, "notes": ["The gradients are for atoms at rest. Vzz is the tensor's principal value of largest size. A coupling is the size of eQVzz/h, for the isotope's tabulated quadrupole moment Q (Stone, IAEA, INDC(NDS)-0833, 2021). A site's number counts its element's sites in the structure's order."], "caution": "Some of these results are doubtful; see the notes after them.", "values": {"sites": {"Ni": {"Vzz_1e21_V_per_m2": null}, "Nb1": {"Vzz_1e21_V_per_m2": 3.28, "asymmetry": 0.71, "Vzz_axis": "along c", "isotope": "93Nb", "quadrupole_coupling_size_MHz": 25.4, "highest_NQR_line_MHz": 4.05}, "Nb2": {"Vzz_1e21_V_per_m2": -4.64, "asymmetry": 0.26, "Vzz_axis": "at right angles to c", "isotope": "93Nb", "quadrupole_coupling_size_MHz": 35.9, "highest_NQR_line_MHz": 5.95}, "S1": {"Vzz_1e21_V_per_m2": 1.54, "asymmetry": 0.71, "isotope": "33S", "quadrupole_coupling_size_MHz": 2.58, "highest_NQR_line_MHz": 1.4}, "S2": {"Vzz_1e21_V_per_m2": 2.01, "asymmetry": 0.56, "isotope": "33S", "quadrupole_coupling_size_MHz": 3.37, "highest_NQR_line_MHz": 1.77}}}, "structure": {"cell": {"a": 10.236, "c": 3.399}, "sites": [["Ni", "2c", "1/3", "2/3", 0], ["Nb", "3f", 0.4532, 0, 0], ["Nb", "6k", 0.1974, 0.7377, 0.5], ["S", "3f", 0.6991, 0, 0], ["S", "3g", 0.2738, 0, 0.5]], "relaxed_in": "r²SCAN", "starting_structure": "a calculated one from the Open Quantum Materials Database"}, "ground_state": {"method": "r²SCAN", "program": "dft", "energy_above_hull_meV_per_atom": 0, "magnetic_order": "none"}, "notes_on_the_results": {"notes": ["In 10²¹ V/m², Vzz comes out as +1.01 (asymmetry 0.00) at Ni. That isn't given as a value, since it changes much with the k-points.", "By Löwdin's projections, Nb1's d orbitals hold 4.32 electrons, and dxy + dx²−y² − (dxz + dyz)/2 − dz² is +0.13, with z along the axis of Vzz; Nb2's d orbitals hold 4.29 electrons, and dxy + dx²−y² − (dxz + dyz)/2 − dz² is −0.06, with z along the axis of Vzz. These counts move charge from anions to cations, so they compare only between sites with like neighbours, and to about 0.03 electron. A positive imbalance makes Vzz more positive, but uneven p orbitals, which aren't counted, often outweigh it.", "At S1 and S2, a coarser mesh of k-points may change the gradient by up to a quarter, or by 0.04 × 10²¹ V/m² where it is small."]}, "run_times": {"this_property": ["r²SCAN single point with electric field gradients (17 atoms, 931 k-points): 25 s on 16 vCPUs (AMD EPYC).", "r²SCAN single point with electric field gradients (17 atoms, 375 k-points): 50 s on 4 vCPUs (AMD EPYC).", "r²SCAN single point (17 atoms, 375 k-points): 72 s on 4 vCPUs (AMD EPYC).", "Together these used 15 vCPU-minutes."]}}